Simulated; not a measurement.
{"formula": "Hf2BiP", "space_group": "P6_3/mmc", "property": "Bader charges", "method": {"name": "r²SCAN, with Bader's analysis of the density", "program": "our DFT code", "known_error": "In our tests on over 100 crystals, our DFT code's and VASP's mean charges of an element differed by 0.01 e in the median, and by about 0.3 e at most, in perchlorates, where our DFT code's match a calculation with all the electrons."}, "notes": ["A Bader charge is not an oxidation state: in a salt it's usually smaller, and in an alloy it also counts how the atoms share the space.", "Our own script averages the atoms' charges, and gives any maximum of the density on a bond between two like atoms of a non-metal or metalloid to those atoms.", "Electrons between the atoms, as in an electride, count as an atom's unless the density has a maximum there.", "The values leave out spin–orbit coupling."], "structure": {"cell": {"a": 3.836, "c": 13.338}, "sites": [["Hf", "4f", "1/3", "2/3", 0.598], ["Bi", "2c", "1/3", "2/3", 0.25], ["P", "2a", 0, 0, 0]], "relaxed_in": "r²SCAN", "starting_structure": "a calculated one, made by putting other elements into a structure from the Materials Project or the Crystallography Open Database and relaxing it with the learned potential PET-OMat"}, "values": {"mean_charges_e": {"Hf": 1.59, "Bi": -1.18, "P": -2.01}, "mean_basin_volumes_Å3": {"Hf": 14.8, "Bi": 32.1, "P": 23.4}}, "ground_state": {"method": "r²SCAN", "program": "our DFT code", "energy_above_hull_meV_per_atom": 0, "magnetic_order": "none"}, "run_times": {"this_property": ["Our DFT code, r²SCAN single point with Bader charges (8 atoms, 676 k-points): 17 s on 4 vCPUs (AMD EPYC)."]}}